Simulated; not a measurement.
{"formula": "AgIO3", "space_group": "Pbca", "property": "relaxed structure and ground state", "method": {"name": "BLYP", "program": "dft", "in_general": "The crystal is relaxed with density functional theory in a plane-wave PAW code, using BLYP, a GGA functional, with spin. DFT starts from a learned potential's guess (PET-MAD or PET-OMat) where that lies near the starting structure, and from the starting structure too where the guess goes far. A few collinear magnetic orders are tried wherever a moment survives, and the relaxation keeps the starting symmetry unless such an order lowers it. All this is at 0 K, for perfectly ordered crystals, without zero-point energy, spin–orbit coupling, a Hubbard U or long-range dispersion forces."}, "values": {"volume_Å3_per_atom": 18.62, "density_g_per_cm3": 5.04, "formation_energy_eV_per_atom": -0.232, "band_gap_eV": 2.35, "least_direct_gap_eV": 2.35, "magnetic_order": "none"}, "structure": {"cell": {"a": 6.143, "b": 7.909, "c": 15.328}, "sites": [["Ag", "8c", 0.2287, 0.1366, 0.207], ["I", "8c", 0.1879, 0.6085, 0.9123], ["O", "8c", 0.0138, 0.6999, 0.4118], ["O", "8c", 0.0165, 0.564, 0.0932], ["O", "8c", 0.2165, 0.1099, 0.797]], "relaxed_in": "BLYP", "starting_structure": "a calculated one from the Materials Project", "before_relaxation": {"space_group": "Pca2_1", "cell": {"a": 15.531, "b": 7.364, "c": 5.798}, "sites": [["Ag", "4a", 0.2039, 0.096, 0], ["Ag", "4a", 0.2084, 0.6339, 0.0308], ["I", "4a", 0.0837, 0.8596, 0.5249], ["I", "4a", 0.0894, 0.3648, 0.4359], ["O", "4a", 0.0824, 0.1827, 0.216], ["O", "4a", 0.0825, 0.5629, 0.2411], ["O", "4a", 0.0895, 0.0592, 0.7165], ["O", "4a", 0.0985, 0.6749, 0.7354], ["O", "4a", 0.1958, 0.867, 0.4099], ["O", "4a", 0.2065, 0.3626, 0.4809]]}}, "notes_on_the_results": {"notes": ["Relaxed AgIO₃: space group Pbca, 40 atoms in the primitive cell, 18.62 Å³ per atom, 5.04 g/cm³", "The crystal began in space group Pca2_1 with 40 atoms in the primitive cell, and ended within 0.03 Å of this higher symmetry.", "Neighbours: Ag has 4 O (3 at 2.41 and 1 at 2.43 Å) [AgO₄, with angles of 84 to 133°]. I has 3 O (1 at 1.85 and 2 at 1.86 Å) [IO₃ trigonal pyramid]. O1 has 1 I at 1.85 Å and 1 Ag at 2.41 Å (I–O–Ag 122°). O2 has 1 I at 1.86 Å and 1 Ag at 2.41 Å (I–O–Ag 130°). O3 has 1 I at 1.86 Å and 2 Ag at 2.41 and 2.43 Å. The shortest Ag–Ag distance is 3.34 Å.", "The strongest bonds, judged by their lengths, form layers, and the shortest contact between those is I–O at 2.99 Å.", "DFT ends in this structure both from the starting structure and from a learned potential's guess.", "Formation energy: −0.232 eV per atom, from fcc Ag (space group Fm-3m), solid I₂ (space group Cmce) and O₂ molecules.", "Magnetism: no moments survive from a start with parallel spins.", "Band gap (BLYP): 2.35 eV, direct, at Γ."]}, "run_times": {"this_calculation": ["The learned potential PET-MAD, first guess at the structure, which DFT may not use (40 atoms): 17 s on 4 vCPUs (AMD EPYC).", "BLYP single point, 2 runs (40 atoms, 18 k-points, spin-polarised): 59 s each on 4 vCPUs (AMD EPYC).", "BLYP relaxation, 4 runs (40 atoms): from 13 s (12 k-points, 2 steps) to 2.7 min (18 k-points, 11 steps) on 16 vCPUs, summing to 3.8 min.", "BLYP relaxation (40 atoms, 8 k-points, 3 steps): 18 s on 4 vCPUs (AMD EPYC).", "BLYP single point with band energies (40 atoms, 12 k-points, bands at 36 k-points): 60 s on 16 vCPUs (Intel Xeon).", "BLYP single point with band energies (40 atoms, 12 k-points, bands at 4 k-points): 27 s on 4 vCPUs (AMD EPYC).", "Together these used 88 vCPU-minutes."]}}